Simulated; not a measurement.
{"formula": "CdBe2Se3", "space_group": "Fdd2", "property": "point defect", "of": {"defect": "Li on Cd's site"}, "method": {"name": "r²SCAN supercell at one k-point, searched from several starting structures in PBEsol, corrected for its size, and set against HSE06's band edges", "program": "VASP 6.6.1, with our DFT code for the band edges and the permittivity, and pydefect 0.10.1 for the correction", "known_error": "Twenty-four acceptors' levels were 0.26 eV from measured ones on average, and mostly too deep, and localised holes were up to 0.8 eV too deep; formation energies were 0.5 eV off for Schottky and Frenkel pairs, nearly all in halides, and a like calculation of neutral oxygen vacancies was 0.8 eV off."}, "notes": ["Charges from +1 to −1 were calculated, in a supercell of 72 atoms whose images lie 10.8 Å apart. There, at one mean-value k-point, away from Γ, VASP relaxed eight defect structures with PBEsol, and then, with r²SCAN, the best at each charge that the defect held. A relaxation stops, often at its first step in the second functional, once it is predicted to gain under 4 meV more in the first or 8 meV in the second, and that gain is counted. One that runs out of steps may have up to 50 meV left. The size correction (after Kumagai and Oba) uses a static permittivity of 8.8 to 9.3 by axis.", "The remaining notes are on the crystal's structure and ground state.", "The gap in r²SCAN is typically 20 to 30% too narrow, by our tests."], "caution": "Some of these results are doubtful; see the notes after them.", "values": {"host_band_gap_eV": 3.34, "stable_charges": [0, -1], "further_charges_may_be_stable": true, "transition_levels": [{"charges": "0/-1", "above_valence_band_eV": 0.32, "below_conduction_band_eV": 3.02, "kind": "hole localised at the defect"}], "formation_energy_with_fermi_level_at_valence_band_top_eV": {"0": 0.8, "-1": 1.12}, "formation_energy_with_fermi_level_in_mid_gap_eV": -0.55, "growth_for_these_energies": {"favours_the_defect": "most", "chemical_potentials_from_elements_at_0_K_eV": {"Li": -2.14, "Cd": -1.53}, "in_equilibrium_with": ["the phases into which the crystal would decompose, in its place", "elemental Se", "solid CdSe from the Materials Project", "solid Li₂Se from the Materials Project"]}, "unpaired_electrons": {"0": 1, "-1": 0}, "capture_of_a_carrier": {"charge_before": 0, "captures": "electron", "zero_phonon_line_eV": 3.02, "relaxation_energy_eV": 0.5, "mean_phonon_energy_meV": 37, "huang_rhys_factor": 13.3, "classical_barrier_to_nonradiative_capture_eV": 3.21, "emission_peak_if_radiative_eV": 2.53, "emission_width_at_300_K_eV": 0.41}}, "structure": {"cell": {"a": 7.817, "b": 23.376, "c": 10.769}, "sites": [["Cd", "16b", 0.0056, 0.172, 0], ["Be", "8a", 0, 0, 0.0007], ["Be", "8a", 0, 0, 0.4989], ["Be", "16b", 0.0016, 0.1649, 0.4972], ["Se", "16b", 0.0033, 0.2635, 0.1389], ["Se", "16b", 0.0268, 0.4243, 0.6218], ["Se", "16b", 0.0283, 0.082, 0.6102]], "relaxed_in": "r²SCAN", "starting_structure": "a calculated one from the Alexandria database"}, "ground_state": {"method": "r²SCAN", "program": "our DFT code", "energy_above_hull_meV_per_atom": 52, "magnetic_order": "none"}, "notes_on_the_results": {"notes": ["Aligned by the mean electrostatic potential, HSE06's valence-band top lies 0.31 eV below r²SCAN's, and its conduction-band bottom 0.11 eV above r²SCAN's, whose gap is 2.92 eV with the supercell's settings. Unless it is said below, a deep level stays put while those edges move, so its depth changes by that edge's shift.", "At the level (0/−1) the hole is localised on a single Se (one with 2 Be, 1 Cd and 1 Li neighbours). Its energy is taken from the orbital that it empties, in the distorted cell with that orbital filled, since r²SCAN would spread it out, and moves with the valence-band top from r²SCAN to HSE06. It isn't known whether the defect can turn positive, since no starting structure put a second hole into the first one's distortion.", "At a charge of −1, it has 4 Se at 2.48 to 2.51 Å, where Cd had 4 Se at 2.61 Å. At a charge of 0 the defect has the localised hole. 53% of its orbital is on one Se, with 14% on another Se nearby. The first Se's 2 bonds to Be, of 2.18 Å, lengthen by between 0.04 and 0.07 Å, its bond to Li, of 2.48 Å, lengthens by 0.39 Å, and its bond to Cd, of 2.59 Å, lengthens by 0.07 Å. The Se moves 0.29 Å relative to those neighbours.", "These energies put the crystal 52 meV per atom above its competing phases of other formulas, so it is taken as level with them, which narrows the chemical potentials' range or fixes them.", "At a charge of 0 the defect can capture an electron from the conduction-band bottom, which frees 3.02 eV. The atoms then move, by 3.2 amu^½ Å in mass-weighted distance, and give 0.50 eV to phonons, so the emission peaks at 2.53 eV. Of that relaxation, 0.09 eV is the correction for the cell's size, mostly for the ions' polarisation beyond it. The motion and its forces are only those within the cell. By the forces that set off that motion, the phonons' mean energy is 37 meV, and so the Huang–Rhys factor is 13. That makes the band 0.32 eV wide at half its height in the cold, and 0.41 eV at 300 K. The two states' parabolas cross 3.2 eV up, which is the classical barrier to capture without light. Any error in HSE06's gap passes into these energies. Stiff modes rule the phonons' mean energy, so the Huang–Rhys factor is a lower bound. In our tests in GaN, this method's emission peaks were 0.15 to 0.9 eV too low.", "With the Fermi level less than 2.22 eV below the conduction-band bottom its energy is below zero, so it would form until it had pushed the Fermi level back. No growth is in equilibrium with so unstable a crystal. Its own atoms' chemical potentials are on average 0.05 eV higher than those that are used, and one element's may be many times that, which would shift the formation energies, but not the levels.", "Only the nearest neighbours are listed, so longer bonds may be left out. HSE06 often makes so wide a gap too narrow, by a few tenths of an eV or, in the widest, by over 2 eV, so levels may lie further from one edge or both than is given, and one just inside the true gap may be missed. The edges' error also passes into the formation energies of charged states, and of those with a shallow or localised carrier."]}, "run_times": {"this_property": ["Our DFT code, r²SCAN single point (24 atoms, 25 k-points): 26 s on 4 vCPUs (AMD EPYC).", "Our DFT code, HSE06 single point with band energies (24 atoms, 25 k-points, bands at 2 k-points): 4.1 min on 16 vCPUs (AMD EPYC).", "Our DFT code, r²SCAN single point with band energies (24 atoms, 48 k-points, bands at 4 k-points): 36 s on 4 vCPUs (AMD EPYC).", "Our DFT code, r²SCAN DFPT Γ-point phonons, permittivity and Born charges with their ground state (24 atoms, 32 k-points, further k-points of its own for the field's response): 3.4 min on 16 vCPUs (AMD EPYC).", "pydefect, finite-size charge corrections, 14 runs: 2 to 6 s each on 4 vCPUs (AMD EPYC), summing to 45 s.", "Its runs, timed or not, include those on the perfect crystal, and any on an element, but not those behind its hull of competing phases."]}}